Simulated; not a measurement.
{"formula": "Sr2PdTiO6", "space_group": "I4/m", "property": "Bader charges", "method": {"name": "r²SCAN, with Bader's analysis of the density", "program": "our DFT code", "known_error": "In our tests on over 100 crystals, our DFT code's and VASP's mean charges of an element differed by 0.01 e in the median, and by about 0.3 e at most, in perchlorates, where our DFT code's match a calculation with all the electrons."}, "notes": ["A Bader charge is not an oxidation state: in a salt it's usually smaller, and in an alloy it also counts how the atoms share the space.", "Our own script averages the atoms' charges, and gives any maximum of the density on a bond between two like atoms of a non-metal or metalloid to those atoms."], "caution": "The crystal's structure or ground state is in some doubt; see the notes after the results.", "structure": {"cell": {"a": 5.511, "c": 7.886}, "sites": [["Sr", "4d", 0, 0.5, 0.25], ["Pd", "2a", 0, 0, 0], ["Ti", "2b", 0, 0, 0.5], ["O", "4e", 0, 0, 0.2524], ["O", "8h", 0.2202, 0.2856, 0]], "relaxed_in": "r²SCAN", "starting_structure": "a calculated one, made by putting other elements into a structure from the Materials Project or the Crystallography Open Database and relaxing it with the learned potential PET-OMat"}, "values": {"mean_charges_e": {"Sr": 1.63, "Pd": 1.55, "Ti": 2.31, "O": -1.19}, "mean_basin_volumes_Å3": {"Sr": 15.4, "Pd": 10.3, "Ti": 6.7, "O": 12.0}}, "ground_state": {"method": "r²SCAN", "program": "our DFT code", "energy_above_hull_meV_per_atom": 4, "magnetic_order": "none"}, "notes_on_the_results": {"notes": ["The remaining notes are on the crystal's structure and ground state.", "In our tests on compounds of Rh, Ir, Pd, Pt or Au with oxygen or a halogen, so narrow a gap in r²SCAN was typically 45 to 65% narrower than HSE06's, which may itself be too wide."]}, "run_times": {"this_property": ["Our DFT code, r²SCAN single point with Bader charges (10 atoms, 300 k-points): 13 s on 4 vCPUs (AMD EPYC)."]}}